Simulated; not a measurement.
{"film": "amorphous In–Ga–Zn oxide (In:Ga:Zn = 1:4:1)", "defect": "one added H", "series": "Added H atoms in amorphous In–Ga–Zn oxide (In:Ga:Zn = 1:4:1), from site to site", "method": "Plane-wave PAW DFT in our DFT code, at the one k-point (¼, ¼, ¼) and at the film's own fixed lattice. r²SCAN found the structures, with the middle of a smooth cutoff at 330 eV in the searches and then at 540 eV. HSE06, DD-PBE0 and HISS are single points at those structures, at 510 eV. DD-PBE0 has 1/ε∞ = 0.294 of exact exchange, by the film's calculated ε∞, and HISS is a double range-separated hybrid. An even number of electrons was relaxed without spin, and then tested for a lower magnetic state in r²SCAN, but in the hybrids only at saddles with a narrow gap. \"HSE06, relaxed\" is no single point, but has each structure converged again in HSE06. At each charge DFT relaxed starting structures about the site, and for a full shell that stayed there a learned potential proposed more. The lowest form at the site was taken, which needn't be the lowest in the cell. Where hops were searched, it then settled, step by step, into any lower minimum that it reaches with its electrons kept, either over less than 0.2 eV or, if that minimum is no hop away, by a way no higher than its lowest hop. Values are for the settled form unless they say otherwise. H was searched throughout one sphere, of radius 3.5 Å about an O, so its forms lie at different places. At +1 it's a hydroxyl. At −1 it was searched as H⁻ on metal, and separately as a hydroxyl beside two electrons that metals trap within 4.2 Å of the H, and a level takes the lower of those in each method unless it says otherwise. That second search mostly began by drawing two metals together as the O between them made way. It had no learned potential, hops or settling, so how fast its form arises is unknown, and charge 0 wasn't started from it. A formation energy has the Fermi level at the conduction edge, counts O from ½O₂ and H from ½H₂ at rest, and has Kumagai and Oba's correction for a charge's images. A level (q/q′) is the Fermi level at which those charges tie. Levels are counted from the same method's conduction edge in the perfect cell, with its atoms at rest, so a negative one is in the gap and a positive one in the band. That edge is at Γ, from a 2×2×2 mesh. Electrons that spread over more than a quarter of the atoms are the band's, and give no value. Atoms' shares and charges, lengths and harmonic wavenumbers are r²SCAN's. A free energy adds the ideal gas and three modes for each atom that comes or goes, and no other change in the film's vibrations or edges. To see whether the glass itself had relaxed, each full shell's form was undone, with any missing O put back in the best of up to 25 holes. A form one hop away wasn't, and may include such a gain. It's the end of one of the lowest few hops, and others may end lower. In, Ga and Zn count as bonded to O within 2.65, 2.35 and 2.5 Å, and to H within 2.45, 2.2 and 2.25. A bond to O is broken or made if it passes that by 0.15 Å on both sides. Coordinates are in Å from the O, the vacant site, the H or the middle of two H.", "film's_making": "The film is modelled by 8 cubic, periodic and stoichiometric cells of 174 atoms, with no surface and no hydrogen of their own. A learned potential cooled each from a melt, at 10 K/ps from 1,900 to 700 K, at no pressure. r²SCAN relaxed the cells to zero pressure, though a cube keeps a shear stress of about 1 GPa, and aged them: it put a vacancy (neutral, and +2) or a proton at each O, or a hydride beside each metal atom, relaxed, undid that and relaxed again, and kept any form that was over 0.04 eV lower with no O–O or metal–metal bond. A wider search can still find lower ones. A sputtered or ALD film isn't made so, and its structure may differ.", "known_errors": "At 34 sites r²SCAN's search was repeated with twice the effort and another seed. Of their 60 forms, 49 kept their energy within 0.05 eV. Seven came out lower, by up to 0.4 eV (about 30% of r²SCAN's gap), and four higher, by up to 0.75. Forms in five compositions were relaxed again in cells eight times as large, in r²SCAN at the lower cutoff and with no new search. Some bare vacancies then gave their electrons to the band, and fell by 0.4 to 1.5 eV (30% of r²SCAN's gap or more), so the small cell can hold forms that a film wouldn't. They were all three neutral ones whose filled level lay within 0.3 eV of the conduction edge, three of 13 from there to 0.7, and seven of nine at +1 within 0.6, but none of 13 deeper forms. With electrons kept at the defect, 39 levels moved by 0.05 eV (root mean square; 4% of that gap), and 81 formation energies by 0.06, but 20 others, in which more than five atoms move over 0.5 Å, by 0.18 (15%). At the same structures, 16 r²SCAN levels differed in VASP by 0.04 eV, and 40 formation energies by 0.07 (root mean squares; 3 and 5% of the gap). From each method's conduction edge, 29 levels lay on average 0.57 eV higher in r²SCAN than in the RPA with G₀W₀'s edge, and 0.40 higher in HSE06 (19 and 14% of G₀W₀'s gap). DD-PBE0's and HISS's differed from the RPA's by 2 and 5% of it (root mean squares), though their gaps are 17% wider. Those tests were made before the hydroxyl was searched at −1. With about twice the starts its energy stayed within 0.05 eV at 17 of 24 sites, fell at six, by up to 0.3 eV (about 25% of r²SCAN's gap), and rose at one, by 0.4. A site then also starts from the whole cell's other minima, which lowered about one in eight, by a median of 0.3 eV and up to 1.2. Others may be missed by as much. In cells eight times as large, 20 forms with two electrons trapped beside one H were relaxed again too. Five of the nine whose filled level lay over r²SCAN's conduction edge or within 0.3 eV of it gave them to the band, but none of 11 deeper ones. With their electrons kept, their levels moved by 0.05 eV (root mean square; 3% of r²SCAN's gap). With the hydroxyl, 13 r²SCAN levels differed in VASP by 0.02 eV (2% of the gap), and 11 lay on average 0.57 eV over the RPA's, HSE06's 0.36 over, DD-PBE0's 0.04 under and HISS's 0.06 over (19, 12, 1 and 2% of G₀W₀'s gap). The correction for images puts its whole charge at the H, which by a model of two point charges lowers its level by about 0.02 eV.", "lab_check": "We found no measured thermodynamic level or formation energy of this defect in an amorphous film, so those and their trends with composition are unchecked. r²SCAN and HSE06 make H a shallow donor in crystalline ZnO, In₂O₃ and β-Ga₂O₃, as H or muonium is observed to be, while DD-PBE0 and HISS put its (+1/−1) level 0.3 eV under β-Ga₂O₃'s conduction edge. In dense amorphous InGaZnO₄ each method makes the lowest H⁺ stabler than the lowest H⁻ up to the conduction edge, in all eight cells, and in HSE06 no neutral atom was stable at any of 58 sites, as measured carriers and muons imply. A hydroxyl beside two trapped electrons, which was searched after that check, is stabler than the cell's lowest H⁺ at the edge in one of them in DD-PBE0 and HISS, and in none in r²SCAN or HSE06. With no bar set, H⁻'s filled level there (at the 50 or so sites where it stood out from the valence band) was on average 27% shallower in HSE06 than a measured state that grows with H but may be OH's, and 3 to 6% deeper in HISS and DD-PBE0. Five of hydrogen's harmonic wavenumbers in crystalline ZnO and In₂O₃ were 5.3% from measured ones in r²SCAN (root mean square, with the stretches' anharmonicity taken out), which just misses our bar of 5%. HSE06's gap of amorphous InGaZnO₄ is 21% under measured ones, and DD-PBE0's and HISS's are 8 to 9% over.", "cell": {"atoms": "In12 Ga48 Zn12 O102", "side_Å": 12.91, "film's_density_g/cm³": 5.53}, "site": "cell 1, site 108, an O that was chosen at random, apart from its cell's others", "cell's_gap_eV": {"r²SCAN": 2.08, "HSE06": 3.2, "DD-PBE0": 4.34, "HISS": 4.18, "HSE06, relaxed": 3.25}, "calculated_static_permittivity_in_the_correction": 11.9, "charges": [{"charge": "+1", "starting_structures": "60, of which 10 went to another place or bonding", "hydrogen_is": "a hydroxyl", "hydrogen": [{"nearest_O_Å": 0.969, "next_O_Å": 2.33, "between_those_O_Å": 2.79, "nearest_O's_metals": "Ga at 1.85 Å (4 O), In at 2.22 Å (6 O)", "Bader_charge_e": 0.61}], "from_the_chosen_site_Å": 2.9, "film's_change": {"furthest_move": "O by 0.65 Å", "move_over_0.5_Å": "1 O", "bonds_broken": "1 Ga–O and 1 Zn–O"}, "atoms_within_3.5_Å_xyz": "H 0.00 0.00 0.00; O -0.94 -0.09 0.24; O 1.00 1.46 1.50; O 2.25 -0.87 -0.07; Ga -2.11 1.19 -0.41; In -1.37 -2.19 0.81; Ga 0.34 0.17 2.73; O 0.08 -1.60 2.31; O 0.42 -0.65 -2.80; O -0.09 -2.93 -0.73; O -1.11 2.81 -0.46; In 1.50 -2.11 -1.70; Ga 0.13 3.03 1.03; Ga 3.26 0.54 -0.64; O 2.42 1.51 -2.00", "H's_wavenumbers_cm⁻¹": [3692, 1000, 560], "formation_energy_eV": {"r²SCAN": -0.65, "HSE06": -0.45, "DD-PBE0": 0.0, "HISS": -0.18, "HSE06, relaxed": -0.4}, "of_which_the_images'_correction_in_r²SCAN_eV": 0.13, "to_add_for_a_free_energy_eV": {"for its H, against 0.05 bar of H₂": {"250 °C": 0.56}}}, {"charge": "0", "searched_without": "any start from the hydroxyl beside trapped electrons, which with one electron may be a form too, and the lowest", "starting_structures": "2, of which 2 gave electrons to the conduction band", "no_form": "r²SCAN found none here, and the hybrids weren't tried."}, {"charge": "−1", "searched_as": "H⁻ on metal", "starting_structures": "45, of which 10 went to another place or bonding and 2 gave electrons to the conduction band", "hydrogen_is": "H on metal", "hydrogen": [{"nearest_O_Å": 2.378, "its_metals": "Zn at 1.58 Å (4 O), Ga at 1.79 Å (4 O)", "Bader_charge_e": -0.43}], "from_the_chosen_site_Å": 3.47, "film's_change": {"furthest_move": "O by 0.81 Å", "move_over_0.5_Å": "1 O and 1 Zn", "bonds_broken": "1 In–O and 2 Zn–O", "bonds_made": "1 Zn–O"}, "atoms_within_3.5_Å_xyz": "H 0.00 0.00 0.00; Zn 0.35 0.77 -1.34; Ga -0.20 0.93 1.52; O -2.06 0.96 0.71; O 0.75 -0.48 2.26; Ga -2.48 -0.88 0.58; O 2.19 -0.70 -1.40; O 1.11 2.23 1.07; O -1.38 -2.04 1.45; O -0.42 -0.10 -2.90; O -0.59 2.82 -1.16; O 1.79 2.00 -1.76; Ga 2.99 -1.59 0.04; O -2.89 -1.37 -1.24; Ga -2.26 2.57 -0.30; O -0.10 -2.71 -2.15; Ga 1.34 -1.67 -2.77", "H's_wavenumbers_cm⁻¹": [1756, 996, 756], "highest_filled_Kohn–Sham_level_with_over_8%_on_H,_where_near_or_over_the_valence_edge_eV": {"r²SCAN": -1.66, "HSE06": -2.65, "DD-PBE0": -3.76, "HISS": -3.52, "HSE06, relaxed": -2.67}, "formation_energy_eV": {"r²SCAN": 0.62, "HSE06": 0.45, "DD-PBE0": -0.03, "HISS": 0.06, "HSE06, relaxed": 0.41}, "of_which_the_images'_correction_in_r²SCAN_eV": 0.1, "to_add_for_a_free_energy_eV": {"for its H, against 0.05 bar of H₂": {"100 °C": 0.33}}}, {"charge": "−1", "searched_as": "a hydroxyl beside two trapped electrons", "starting_structures": "95, of which 21 gave electrons to the conduction band, 15 went to another place or bonding and 2 trapped their charge elsewhere in the film", "hydrogen_is": "a hydroxyl", "hydrogen": [{"nearest_O_Å": 0.991, "next_O_Å": 1.68, "between_those_O_Å": 2.63, "nearest_O's_metals": "Ga at 1.92 Å (5 O), Ga at 2.04 Å (5 O), In at 2.55 Å (6 O)", "Bader_charge_e": 0.62}], "trapped_electrons": {"of_the_highest_filled_level": "In with 3 O has 27% (and gains 0.82 e), In with 5 O has 14% (and gains 0.36 e)", "closest_of_those_metals": "In–In at 2.82 Å, against 3.45 in the perfect film"}, "from_the_chosen_site_Å": 3.34, "film's_change": {"furthest_move": "O by 2.65 Å", "move_over_0.5_Å": "10 O, 3 Zn, 2 Ga and 2 In", "bonds_broken": "4 In–O, 2 Ga–O and 4 Zn–O", "bonds_made": "1 In–O, 3 Ga–O and 6 Zn–O"}, "atoms_within_3.5_Å_xyz": "H 0.00 0.00 0.00; O -0.81 -0.11 -0.55; O 1.11 0.77 1.00; Ga -0.40 1.44 1.90; Ga -0.80 -1.75 -1.55; In 2.17 1.05 -0.96; O 0.54 -2.54 -0.31; Ga -2.11 1.44 -0.79; O -1.30 2.42 0.59; O -1.36 0.03 2.52; In -2.43 -1.19 1.10; Ga 2.29 -0.03 2.22; O 0.91 2.72 -1.75; O -3.39 0.30 -0.11; O 1.40 -1.52 2.75; O -2.02 -2.77 -0.53", "H's_wavenumbers_cm⁻¹": [3161, 1152, 958], "trapped_electrons'_Kohn–Sham_level_eV": {"r²SCAN": -1.1, "HSE06": -1.78, "DD-PBE0": -2.79, "HISS": -2.37, "HSE06, relaxed": -1.86}, "formation_energy_eV": {"r²SCAN": 0.33, "HSE06": 0.01, "DD-PBE0": -0.45, "HISS": -0.23, "HSE06, relaxed": -0.03}, "of_which_the_images'_correction_in_r²SCAN_eV": 0.13, "relaxed_at_+1,_in_r²SCAN_at_the_lower_cutoff": {"over_the_form_given_at_+1_eV": 1.77, "film's_furthest_atom_from_its_first_place_Å": 2.56}}], "level_(+1/−1)_from_the_conduction_edge_eV": {"r²SCAN": 0.49, "HSE06": 0.23, "DD-PBE0": -0.22, "HISS": -0.03, "HSE06, relaxed": 0.18}, "that_level_with_each_form_at_−1_eV": {"searched as H⁻ on metal": {"r²SCAN": 0.63, "HSE06": 0.45, "DD-PBE0": -0.02, "HISS": 0.12, "HSE06, relaxed": 0.4}, "searched as a hydroxyl beside two trapped electrons": {"r²SCAN": 0.49, "HSE06": 0.23, "DD-PBE0": -0.22, "HISS": -0.03, "HSE06, relaxed": 0.18}}, "stable_charge_at_the_conduction_edge,_before_any_hop": {"r²SCAN": "+1", "HSE06": "+1", "DD-PBE0": "−1", "HISS": "−1", "HSE06, relaxed": "+1"}, "those_methods_agree_on_it": false, "notes": ["In the second form at −1, the film doesn't go back once the defect is undone, but in r²SCAN stays 1.38 eV over where it began."], "note_on_the_runs": "A run of rough relaxations has up to four, with the time of all and the steps of the longest.", "run_times": ["rough r²SCAN relaxations of a search, in our DFT code, 60 runs (174 to 175 atoms): 85 to 2,362 s each on 4 vCPUs (AMD EPYC, Intel Xeon).", "relaxations with a learned potential, and not DFT, 2 runs (175 atoms): 6 s each on one shared H100.", "r²SCAN relaxation and single point, in our DFT code, 4 runs (174 to 175 atoms): 154 to 293 s each on 8 vCPUs (AMD EPYC, Intel Xeon).", "single points in HSE06, DD-PBE0, HISS, with the search for lower states, in our DFT code, 3 runs (175 atoms): 45 to 47 s each on one H100.", "HSE06 relaxation and single point, in our DFT code, 3 runs (175 atoms): 23 to 35 s each on one H100.", "r²SCAN force constants by finite differences, in our DFT code, 3 runs (175 atoms): 310 to 570 s each on 8 vCPUs (AMD EPYC, Intel Xeon).", "the molecule H₂ in each method, in our DFT code (2 atoms): 68 s on one H200.", "rough r²SCAN relaxations of a search, in our DFT code (174 atoms): 8 s on one H200.", "r²SCAN relaxation and single point, in our DFT code (174 atoms): 13 s on one H100.", "single points in HSE06, DD-PBE0, HISS, with the search for lower states, in our DFT code (174 atoms): 50 s on one H200.", "HSE06 relaxation and single point, in our DFT code (174 atoms): 20 s on one H200.", "single points in r²SCAN, HSE06, DD-PBE0, HISS, with the search for lower states, in our DFT code (174 atoms): 117 s on one H200.", "single points in HSE06, with the search for lower states, in our DFT code (174 atoms): 35 s on one H200."]}